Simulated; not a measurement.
{"formula": "CrAl2", "space_group": "Cmcm", "property": "magnetic ordering temperature, exchange couplings and magnons", "method": {"name": "r²SCAN linear response, with a classical Monte Carlo", "program": "The DFT code and UppASD 6.0.2"}, "notes": ["The spins are turned slightly, with all the electrons free to relax, and the energy is mapped on E = −Σ J e·e over pairs of unit vectors, so a positive J favours parallel spins.", "The model leaves out anisotropy, which can hold a collinear order against a small gain.", "The Curie–Weiss temperature is much rougher than an ordering temperature, and can have the wrong sign where couplings compete.", "A coupling's neighbours are the number of such pairs that an atom of its first site has, on average.", "The remaining notes are on the crystal's structure and ground state.", "r²SCAN puts the magnetic metals Cr, Fe and Co too low in energy beside many of their compounds, so one that has been made can seem unstable, most of all where that element is among its competing phases.", "r²SCAN can give a metal moments that are too large, or that the real one lacks, and can choose the wrong order."], "caution": "Some of these results are doubtful; see the notes after them.", "structure": {"cell": {"a": 3.135, "b": 13.035, "c": 4.146}, "sites": [["Cr", "4c", 0, 0.0937, 0.25], ["Al", "4c", 0, 0.4306, 0.25], ["Al", "4c", 0, 0.754, 0.25]], "relaxed_in": "r²SCAN", "starting_structure": "a calculated one from the Alexandria database"}, "values": {"neel_temperature_K": null, "mean_field_temperature_K": null, "curie_weiss_temperature_K": -83, "model_keeps_the_order": false, "magnon_bandwidth_meV": null, "mean_spins_with_what_they_induce_μB": {"Cr": 2.2}, "chief_couplings": [{"pair": "Cr–Cr", "distance_Å": 3.14, "neighbours": 2, "spins": "parallel", "J_meV": -25.2}, {"pair": "Cr–Cr", "distance_Å": 3.2, "neighbours": 2, "spins": "parallel", "J_meV": -23.7}, {"pair": "Cr–Cr", "distance_Å": 4.15, "neighbours": 2, "spins": "parallel", "J_meV": 44.2}, {"pair": "Cr–Cr", "distance_Å": 4.48, "neighbours": 4, "spins": "parallel", "J_meV": 14.4}, {"pair": "Cr–Cr", "distance_Å": 4.83, "neighbours": 4, "spins": "opposed", "J_meV": -26.9}, {"pair": "Cr–Cr", "distance_Å": 6.27, "neighbours": 2, "spins": "parallel", "J_meV": 22.8}, {"pair": "Cr–Cr", "distance_Å": 6.68, "neighbours": 2, "spins": "parallel", "J_meV": 14.6}]}, "ground_state": {"method": "r²SCAN", "program": "dft", "energy_above_hull_meV_per_atom": 84, "magnetic_order": "antiferromagnetic"}, "notes_on_the_results": {"notes": ["In this calculation it is a metal.", "All of one atom's couplings add up to: Cr +169 meV. In such a sum each counts as positive where it favours this order. The model fades them out between 12 and 24 Å, and each sum is of the faded ones, though the chief couplings are given whole. In the model, parallel spins lie 95 meV per spin above this order, with the structure held.", "Cooled in UppASD, the model ends in another collinear order, 55 meV per spin below this order. That gain is 39.6% of the cooled state's energy. In that state the Cr–Cr pairs at 3.14 Å that are parallel in this order have a mean cosine of −1.00, and the Cr–Cr pairs at 4.83 Å that are opposed in this order have a mean cosine of 0.00.", "In a classical Monte Carlo (UppASD) the cooled state orders at 714 K, against 1080 K in mean field. Since that state isn't the collinear order that was calculated, neither of its temperatures is given as a value. Couplings from small turns may not hold so far from the calculated order, so they suggest only that turning some spins would lower it.", "The response is on a k-mesh of 648 points, with a smearing of 0.1 eV.", "A metal's distant couplings converge slowly. In our test on 142 metals of up to 16 atoms, by the force theorem, a k-mesh 1.5 times as fine, with the couplings faded out by 36 Å, changed the mean-field temperature by a median 1%. It changed those stiffnesses and magnon speeds that we would give as values by a median 3%, and one in ten by over 14%, and it reversed the order's stability against small turns in 9 of the metals.", "The remaining notes are on the crystal's structure and ground state.", "Another structure of this formula, one from Alexandria in space group Pnma, lies 19 meV per atom below the crystal."]}, "run_times": {"this_property": ["r²SCAN single point (12 atoms, 80 k-points, spin-polarised, light settings): 7 s on 4 vCPUs (AMD EPYC).", "r²SCAN single point with exchange couplings (12 atoms, 648 k-points, spin-polarised): 9.7 min on 16 vCPUs (Intel Xeon).", "UppASD, classical Heisenberg Monte Carlo temperature scan with the model's ground state (4 spins and 2,716 couplings per cell, supercells of some thousands of spins): 13 min on 4 vCPUs (AMD EPYC).", "Together these used 3.5 vCPU-hours."]}}